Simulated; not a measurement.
{"formula": "K2GeF8", "space_group": "C2/m", "property": "refractive index and optical absorption", "method": {"name": "r²SCAN by independent particles, moved to HSE06's gap, without excitons, local fields, phonons or spin–orbit coupling", "program": "dft", "known_error": "In our tests on 54 crystals with direct gaps over 1.2 eV, it missed the refractive index measured below the gap by 3% on average, while Abbe numbers were about a quarter too high, and absorption near the edge was often only half the measured."}, "notes": ["The onsets rest on HSE06's gap, which is too narrow in such halides, and leave out excitons, which lower a real edge and so take back part of that error. In our tests on five, that gap lay from 1.5 eV under the measured edge of absorption to 0.3 above it.", "Coordinates of k are in the reciprocal axes of the conventional cell.", "The remaining notes are on the crystal's structure and ground state.", "The gap of a halide in r²SCAN is typically 25 to 35% too narrow, by our tests."], "caution": "Some of these results are doubtful; see the notes after them.", "structure": {"cell": {"a": 10.437, "b": 5.782, "c": 6.469, "beta": 118.93}, "sites": [["K", "4i", 0.2542, 0, 0.7512], ["Ge", "2a", 0, 0, 0], ["F", "4i", 0.1633, 0, 0.2893], ["F", "4i", 0.4233, 0, 0.4549], ["F", "8j", 0.0792, 0.2188, 0.8998]], "relaxed_in": "r²SCAN", "starting_structure": "a calculated one from the Alexandria database"}, "values": {"refractive_index_at_long_wavelengths": 1.39, "electronic_permittivity": 1.92, "refractive_index_at_589_nm": 1.39, "refractive_index_at_589_nm_by_polarisation": {"along b": 1.35, "at 7° from c": 1.35, "nearly perpendicular to the bc plane": 1.48}, "birefringence_at_long_wavelengths": 0.116, "birefringence_at_589_nm": 0.126, "abbe_number": 73, "onset_of_direct_absorption_at_1_per_μm_eV": 5.85, "onset_above_band_gap_eV": 0.03, "onset_of_direct_absorption_at_10_per_μm_eV": 5.88, "direct_absorption_at_589_nm_per_μm": 0, "efficiency_of_an_ideal_solar_cell_0.5_μm_thick_by_direct_absorption_percent": 0.0}, "ground_state": {"method": "r²SCAN", "program": "dft", "energy_above_hull_meV_per_atom": 20, "magnetic_order": "none"}, "notes_on_the_results": {"notes": ["Every transition is moved up by 2.12 eV, which makes the least direct gap 5.82 eV, as in HSE06. That is also its band gap, to within 0.02 eV.", "The transition across r²SCAN's least direct gap, at the zone-boundary point k = (1, 0, 0), is forbidden or nearly so: its Kane energy 2|p|²/m is under 0.01 eV. No transition at that point up to 3.0 eV higher has a mean Kane energy of 1 eV. But absorption is strong just above that gap, so the transition across the least direct gap doesn't describe the edge.", "Some polarisation reaches 1 per μm at 5.84 eV, but from 6.09 to 6.38 eV none does, and only at 6.55 eV do they all. The first polarisation lies nearly perpendicular to the bc plane and the last at 6° from c, 87° apart. In between, the strongest absorption falls back to 0.00 per μm, at 6.22 eV.", "Up to 13 eV, the mean ε₂, smoothed by 0.1 eV, has 7 peaks, of which the lowest in energy and the most prominent are 0.65 at 5.9 eV, 1.1 at 6.6 eV, 1.4 at 11.6 eV and 3.6 at 12.6 eV.", "A weaker band lies below the main absorption, and the onset at 1 per μm may be either's."]}, "run_times": {"this_property": ["HSE06 single point with band energies (11 atoms, 30 k-points, bands at 5 k-points): 11 s on 16 vCPUs (AMD EPYC).", "r²SCAN single point with independent-particle optics (11 atoms, 100 k-points, 80 bands, k·p interpolation between the k-points): 46 s on 4 vCPUs (Intel Xeon).", "r²SCAN single point with independent-particle optics (11 atoms, 100 k-points, 1 k-point for the optics, 21 empty bands): 24 s on 4 vCPUs (Intel Xeon).", "Together these used 7.6 vCPU-minutes."]}}